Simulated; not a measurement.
{"formula": "NpO2Cl2", "space_group": "Pnma", "property": "effective masses", "method": {"name": "r²SCAN without spin–orbit coupling or phonons, as the bare bands' conductivity masses, averaged over each edge's carriers at 300 K", "program": "The DFT code and BoltzTraP2 26.3.1"}, "notes": ["A carrier's mass is the harmonic mean over directions.", "The distance to the next band is the least at one k-point, among the states within 0.1 eV of the edge.", "The moments are held in their order, which a real crystal may have lost at 300 K. Another order, even of nearly the same energy, can halve or double a heavy mass.", "Values are capped at 50 mₑ. A heavier mass is only rough, and the interpolation's noise can make it far too light.", "In reality an actinide's 5f bands are much changed by spin–orbit coupling and by correlation, which are left out, so the figures for any edge that is made of them are only a rough guide.", "Coordinates of k are in the reciprocal axes of the conventional cell.", "The remaining notes are on the crystal's structure and ground state.", "A partly filled 5f shell has several states in r²SCAN, and a calculation can end in one that is up to 0.1 eV per atom above the lowest, with another gap and another ranking of the magnetic orders.", "The ground state's moments on neptunium are the spins alone, without the orbital moments that spin–orbit coupling brings. The real moments on neptunium, and their order, may be quite different, or they may vanish.", "r²SCAN puts the filled 5f levels of neptunium too high and the empty ones too low, so the real gap may be much wider than r²SCAN's, as it was by 1.5 to 2 eV in our tests of three dioxides.", "With spin–orbit coupling a gap in r²SCAN is usually too narrow, so it needn't be nearer the real one than the gap without.", "r²SCAN can choose the wrong magnetic order, or give one to a crystal that really has none."], "caution": "Some of these results are doubtful; see the notes after them.", "values": {"electron_mass_mₑ": 13, "electron_masses_by_direction_mₑ": {"along b": 4.7, "along c": "over 50", "along a": "over 50"}, "electron_density_of_states_mass_mₑ": 19, "effective_density_of_conduction_states_at_300_K_per_cm3": 2e+21, "conduction_bottom_at": "Γ", "distance_to_the_next_conduction_band_of_its_spin_eV": 0.0, "hole_mass_mₑ": "over 50", "hole_masses_by_direction_mₑ": {"along b": 48, "along c": "over 50", "along a": "over 50"}, "hole_density_of_states_mass_mₑ": 28, "effective_density_of_valence_states_at_300_K_per_cm3": 3.6e+21, "valence_top_at": "zone-boundary point k = (0.5, 0, 0)", "distance_to_the_next_valence_band_of_its_spin_eV": 0.0}, "structure": {"cell": {"a": 5.796, "b": 8.385, "c": 8.814}, "sites": [["Np", "4c", 0.0758, 0.25, 0.0739], ["O", "4c", 0.308, 0.25, 0.9516], ["O", "4c", 0.3417, 0.25, 0.2923], ["Cl", "8d", 0.1745, 0.5588, 0.1276]], "relaxed_in": "r²SCAN", "starting_structure": "a guess, made by putting other elements into another crystal's structure, and relaxing or resizing it with learned potentials"}, "ground_state": {"method": "r²SCAN", "program": "dft", "energy_above_hull_meV_per_atom": 0, "magnetic_order": "antiferromagnetic"}, "notes_on_the_results": {"notes": ["The conduction band comes within 0.02 eV of its bottom at the zone-boundary point k = (0.5, 0, 0) too.", "Electrons, whose edge lies at Γ: 4.73 mₑ along b, 71 along c and 230 along a, with a harmonic mean of 13.0. Their band comes within 0.02 eV of that edge at the zone-boundary point k = (0.5, 0, 0), where the gap counts as direct. Their density-of-states mass, with all bands and valleys, is 18.5 mₑ. At the edge's own wavevector, the next band of its spin lies 0.04 eV higher. Among the states within 0.1 eV of the edge, that vertical distance falls to zero.", "Holes, whose edge lies at the zone-boundary point k = (0.5, 0, 0): 47.9 mₑ along b, 250 along c and 540 along a, with a harmonic mean of 110. Their density-of-states mass, with all bands and valleys, is 27.5 mₑ. At the edge's own wavevector, the next band of its spin lies 0.02 eV lower. Among the states within 0.1 eV of the edge, that vertical distance falls to zero.", "HSE06 puts the valence top at Γ, so the holes' masses may differ from these.", "The gap of these bands, 1.04 eV, is well under HSE06's, 2.70, so their edges may be other states than the real ones, or have other shapes."], "on_the_method": {"known_error": "We have no test on magnets or on bands as narrow as its electrons' and holes', whose masses depend strongly on the functional, and whose real carriers often hop as small polarons."}}, "run_times": {"this_property": ["r²SCAN single point with band energies, 5 runs (20 atoms, 90 k-points, spin-polarised): from 2.3 min (bands at 35 k-points) to 5.2 min (bands at 139 k-points) on 16 vCPUs, summing to 18 min.", "BoltzTraP2, band interpolation and Boltzmann transport (20 atoms, 18 bands, 324 irreducible k-points): 4 s on 4 vCPUs (AMD EPYC).", "Together these used 4.7 vCPU-hours."]}}